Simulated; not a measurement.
{"formula": "Ti4Nb3Al9", "space_group": "P4/mmm", "property": "plasma frequency and Fermi velocity", "method": {"name": "r²SCAN", "program": "The DFT code and BoltzTraP2 26.3.1", "known_error": "In our tests on 28 metals, its plasma frequencies missed the measured ones by 13% in the median and were mostly too high, most of all in the magnets Fe and FeSn, at 1.7 and 2.6 times the measured."}, "notes": ["BoltzTraP2 interpolated the bands from 9900 irreducible k-points. The sums over the Fermi surface are at 300 K, without spin–orbit coupling. The plasma frequency is Drude's, unscreened. All electrons are taken to have one mean free path λ, which isn't calculated. Correlations that make electrons heavier are left out."], "structure": {"cell": {"a": 5.623, "c": 8.19}, "sites": [["Ti", "1a", 0, 0, 0], ["Ti", "1c", 0.5, 0.5, 0], ["Ti", "2e", 0, 0.5, 0.5], ["Nb", "1b", 0, 0, 0.5], ["Nb", "2f", 0, 0.5, 0], ["Al", "1d", 0.5, 0.5, 0.5], ["Al", "8r", 0.2499, 0.2499, 0.2505]], "relaxed_in": "r²SCAN", "starting_structure": "a calculated one from the Materials Project"}, "values": {"plasma_frequency_eV": 3.13, "rms_fermi_velocity_1e5_m_per_s": 3.12, "resistivity_times_mean_free_path_1e-16_ohm_m2": 17.5, "lowest_plasma_frequency_eV": 3.03, "highest_plasma_frequency_eV": 3.17, "resistivity_times_mean_free_path_along_best_axis_1e-16_ohm_m2": 16.6, "resistivity_times_mean_free_path_along_worst_axis_1e-16_ohm_m2": 19.8}, "ground_state": {"method": "r²SCAN", "program": "dft", "energy_above_hull_meV_per_atom": 47, "magnetic_order": "none"}, "notes_on_the_results": {"notes": ["The plasma frequency is 3.17 eV in the ab plane and 3.03 along c, with a root mean square of 3.13. On their own k-mesh, these sums have 0.62 states per eV and atom at the Fermi level.", "The resistivity times λ is 16.6 × 10⁻¹⁶ Ω m² in the ab plane and 19.8 along c, with a harmonic mean of 17.5."]}, "run_times": {"this_property": ["r²SCAN single point with band energies, 22 runs (16 atoms, 245 k-points): from 8 s (bands at 40 k-points) to 57 s (bands at 1,237 k-points) on 16 vCPUs (AMD EPYC), summing to 11 min.", "BoltzTraP2, band interpolation and Boltzmann transport, 5 runs (16 atoms, 10 bands): from 2 s (40 irreducible k-points) to 14 s (1,326 irreducible k-points) on 4 vCPUs (AMD EPYC), summing to 26 s.", "BoltzTraP2, band interpolation and Boltzmann transport, 2 runs (16 atoms, 10 bands): 69 s (3,672 irreducible k-points) and 8.2 min (9,900 irreducible k-points) on 32 vCPUs (AMD EPYC).", "Together these used 7.9 vCPU-hours."]}}